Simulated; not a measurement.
{"material": "R-3m As(0001) on Pmmn Cu₃Al(001)", "family": "joints between two conductors", "design": {"substrate": "Cu3Al", "film": "As", "fit": 1}, "method": "One abrupt interface between two stoichiometric slabs in vacuum, at 0 K, with the film strained to the substrate. Indices are on the axes of each space group's standard setting. Each crystal was relaxed beforehand in r²SCAN+rVV10 in VASP. The learned potential PET-MAD ranked its faces and endings, and with D3 chose the arrangement, and but for magnetic metals and some other magnets set the film's thinning and inner displacements and each slab's far face, which DFT holds as they are. r²SCAN+rVV10 in our DFT code (PAW, 480 eV, dipole correction) relaxed up to 6 Å on each side of the interface, and the same atoms of each slab alone, for up to three pairs of endings. The values are those of the pair with the highest work of separation less the cost of its two cuts, which is the potential's less what the bare slabs gain in DFT.", "check_against_measurements": {"summary": "The works were compared with published values for 30 pairs. The 6 pairs of solid elements, whose values rest on estimated surface energies, were 0.27 J/m² off (root mean square), but the 24 of a metal on a carbide, nitride or boride, mostly measured as liquid drops and then raised by 28% (the median by which the solid metals' calculated surface energies exceed their liquids' measured surface tensions), were 1.3 J/m² too high on average, and their differences hardly beat predicting none (1.15 against 1.26 J/m²). The work functions of 41 faces, nearly all of elements, were 0.31 eV off, and 0.11 eV too low on average. Works between other compounds, and the distance, are unchecked. About a fifth of the library was added after this comparison: most of its magnets, ordered alloys and semimetals, every crystal of over 24 atoms, and those with Pr, Nd or a noble gas.", "properties": {"work of separation": {"bar": "missed, with an error in a change of 1.18 J/m², against a bar of 0.45 and 1.44 for predicting no change", "least_change_taken_as_resolved": "1.45 J/m²"}, "contact potential": {"bar": "missed, with an error in a change of 0.41 eV, against a bar of 0.30 and 0.82 for predicting no change", "least_change_taken_as_resolved": "0.45 eV"}}}, "warnings": ["Nothing tests how far the two crystals would react in time, or whether this interface could be grown. Other faces, endings or oxygen contents can give very different values."], "caution": "Some of these results are doubtful; see the notes after them.", "substrate": {"formula": "Cu3Al", "space_group": "Pmmn", "lattice_lengths_A": [4.175, 5.096, 4.498], "face": "(001)", "cells_in_the_ending": 1, "outer_planes_before_relaxing": "Cu₂, CuAl at 0.8 Å, CuAl at 2.3 Å", "on_the_relaxed_bare_face": "each element's outermost atom lies at a depth of 0.0 Å for Cu and 0.6 Å for Al", "bare_work_function_eV": 4.81}, "film": {"formula": "As", "space_group": "R-3m", "lattice_lengths_A": [3.765, 3.765, 10.711], "face": "(0001)", "cells_in_the_ending": 1, "outer_planes_before_relaxing": "As, As at 1.3 Å", "note": "The lattice lengths are the unstrained crystal's, and the bare levels the strained film's.", "bare_work_function_eV": 4.49}, "fit": "7 cells of As(0001) on 4 of Cu₃Al(001), with [5-4-10] along [210], in 85.1 Å² and 152 atoms; the film is strained by +2.3% and −3.2% in the plane and +1.4% along its normal", "values": {"work_of_separation_J_per_m2": 1.01, "shortest_distance_across_A": 2.34, "contact_potential_eV": -0.32}, "standard_errors": {}, "definitions": {"work_of_separation_J_per_m2": "The energy to part the interface into two relaxed slabs, with the film still strained.", "shortest_distance_across_A": "The shortest distance between an atom of the substrate and one of the film.", "contact_potential_eV": "The film's work function less the substrate's, on the bare faces that join."}, "search": ["the learned potential PET-MAD, with D3's dispersion, relaxed 32 placings of 2 pairs of endings, and has a work of separation of 1.31 J/m² for this one", "Cu₃Al ends, before relaxing and in one cell of its face, in Cu₂, CuAl at 0.8 Å, CuAl at 2.3 Å", "As ends, before relaxing and in one cell of its face, in As, As at 1.3 Å"], "other_endings": ["in the same DFT with Cu₃Al ending in CuAl, Cu₂ at 0.8 Å, Cu₂ at 2.2 Å, which ranks 0.19 J/m² behind: contact potential −0.03 eV and work of separation 0.85 J/m², with a bare work function of 4.52 eV for Cu₃Al and As–Cu nearest across (its joined cell's furthest atom, of As, moved 0.38 Å)"], "bonding": "shortest distance across 2.34 Å (As–Cu, the film's atom first); contacts within 1.17 times their covalent radii and 0.7 Å of both atoms' shortest: As–Cu 11.7 per nm² at 2.34–2.76 Å", "structure": {"cell_A": [[8.35, 5.096, 0.0], [-8.35, 5.096, 0.0], [0.0, 0.0, 40.32]], "symbols": "Cu Cu Cu Al Al Cu Cu Cu Cu Cu Cu Al Al Cu Cu Cu Cu Cu Cu Al Al Cu Cu Cu Cu Cu Cu Al Al Cu Cu Cu Cu Cu Cu Al Al Cu Cu Cu Cu Cu Cu Al Al Cu Cu Cu Cu Cu Cu Al Al Cu Cu Cu Cu Cu Cu Al Al Cu Cu Cu Cu Cu Cu Al Al Cu Cu Cu Cu Cu Cu Al Al Cu Cu Cu Cu Cu Cu Al Al Cu Cu Cu Cu Cu Cu Al Al Cu Cu Cu As As As As As As As As As As As As As As As As As As As As As As As As As As As As As As As As As As As As As As As As As As As As As As As As As As As As As As As As", "substrate_atoms": 96, "positions_from_the_learned_potential_A": [[-2.09, 6.36, 7.23], [6.26, 3.83, 7.23], [-4.18, 5.09, 7.83], [4.17, 2.55, 7.75], [-2.09, 5.1, 9.37], [-2.09, 7.64, 9.38], [-4.18, 6.38, 10.07], [4.17, 3.81, 10.08], [-2.09, 6.37, 11.55], [-2.09, 8.92, 11.55], [-4.18, 5.1, 12.28], [4.18, 2.55, 12.3], [-2.09, 5.1, 13.75], [-2.09, 7.64, 13.76], [-4.18, 6.37, 14.5], [4.18, 3.82, 14.5], [-2.09, 6.36, 15.95], [-2.07, 8.92, 15.96], [-4.18, 5.09, 16.68], [4.17, 2.55, 16.7], [-2.09, 5.09, 18.16], [-2.11, 7.64, 18.21], [-4.16, 6.35, 18.84], [4.15, 3.84, 18.83], [-6.26, 6.36, 7.23], [2.09, 3.83, 7.23], [-0.0, 10.19, 7.83], [-0.0, 2.55, 7.75], [-6.26, 5.1, 9.37], [2.09, 2.55, 9.38], [-0.0, 1.28, 10.07], [-0.0, 3.81, 10.08], [2.09, 1.28, 11.55], [2.09, 3.82, 11.55], [0.0, 0.0, 12.28], [0.0, 2.55, 12.3], [-6.26, 5.1, 13.75], [2.09, 2.55, 13.76], [-0.01, 1.27, 14.51], [-0.0, 3.82, 14.5], [2.07, 1.27, 15.96], [2.09, 3.82, 15.95], [-8.35, 5.1, 16.72], [-0.01, 2.55, 16.73], [-6.26, 5.1, 18.18], [2.08, 2.55, 18.22], [0.03, 1.27, 18.91], [0.02, 3.86, 18.87], [2.09, 6.36, 7.23], [-6.26, 3.83, 7.23], [-0.0, 5.09, 7.83], [-0.0, 7.64, 7.75], [2.09, 5.1, 9.37], [2.09, 7.64, 9.38], [-0.0, 6.38, 10.07], [-0.0, 8.91, 10.08], [2.09, 6.37, 11.55], [2.09, 8.92, 11.55], [0.0, 5.1, 12.28], [0.0, 7.64, 12.3], [2.09, 5.1, 13.75], [2.09, 7.64, 13.76], [0.0, 6.37, 14.5], [0.01, 8.93, 14.51], [2.09, 6.39, 15.97], [2.1, 8.91, 15.97], [-0.0, 5.09, 16.65], [0.0, 7.64, 16.71], [2.09, 5.1, 18.15], [2.07, 7.65, 18.29], [-0.02, 6.35, 18.87], [-0.06, 8.92, 18.88], [6.26, 6.36, 7.23], [-2.09, 3.83, 7.23], [4.18, 5.09, 7.83], [-4.18, 2.55, 7.75], [6.26, 5.1, 9.37], [-2.09, 2.55, 9.38], [4.18, 6.38, 10.07], [-4.18, 3.81, 10.08], [-2.09, 1.28, 11.55], [-2.09, 3.82, 11.55], [4.18, 5.1, 12.28], [-4.18, 2.55, 12.3], [6.26, 5.1, 13.75], [-2.09, 2.55, 13.76], [4.18, 6.37, 14.51], [-4.17, 3.82, 14.51], [-2.09, 1.29, 15.97], [-2.09, 3.81, 15.96], [4.18, 5.1, 16.67], [-4.17, 2.55, 16.73], [6.25, 5.1, 18.16], [-2.08, 2.57, 18.3], [4.17, 6.36, 18.89], [-4.2, 3.84, 18.91], [3.37, 2.32, 33.09], [-3.4, 5.95, 31.79], [-1.87, 4.37, 29.38], [3.29, 2.17, 28.09], [-3.46, 5.81, 25.76], [-1.91, 4.34, 24.47], [3.19, 2.07, 22.41], [-3.58, 5.76, 21.04], [-0.2, 3.04, 33.09], [1.38, 1.58, 31.79], [-5.45, 5.1, 29.38], [-0.29, 2.9, 28.09], [1.31, 1.44, 25.76], [-5.47, 5.06, 24.47], [-0.41, 2.79, 22.37], [1.16, 1.35, 21.07], [-7.36, 4.5, 33.09], [2.57, 8.13, 31.79], [4.1, 6.56, 29.38], [0.9, 9.45, 28.09], [2.5, 8.0, 25.76], [4.08, 6.51, 24.47], [0.9, 9.33, 22.29], [2.41, 7.82, 20.73], [-3.78, 3.77, 33.09], [-2.2, 2.31, 31.79], [-0.67, 0.73, 29.38], [-3.87, 3.62, 28.09], [-2.27, 2.17, 25.76], [-0.67, 0.7, 24.45], [-3.94, 3.52, 22.11], [-2.35, 2.05, 20.72], [5.76, 5.23, 33.09], [-1.01, 8.86, 31.79], [0.52, 7.28, 29.38], [5.67, 5.08, 28.09], [-1.08, 8.72, 25.76], [0.49, 7.25, 24.47], [5.69, 5.02, 22.28], [-1.12, 8.59, 21.01], [-1.4, 6.68, 33.09], [0.18, 5.22, 31.79], [1.71, 3.64, 29.38], [-1.49, 6.54, 28.09], [0.11, 5.08, 25.76], [1.66, 3.62, 24.43], [-1.52, 6.44, 22.32], [0.07, 4.95, 21.05], [2.18, 5.96, 33.09], [3.76, 4.49, 31.79], [-3.06, 8.01, 29.38], [2.09, 5.81, 28.09], [3.69, 4.36, 25.76], [-3.09, 8.0, 24.45], [2.1, 5.69, 22.28], [3.68, 4.2, 21.09]], "relaxed_positions_A": [[-2.09, 6.36, 7.23], [6.26, 3.83, 7.23], [-4.18, 5.09, 7.83], [4.17, 2.55, 7.75], [-2.09, 5.1, 9.37], [-2.09, 7.64, 9.38], [-4.18, 6.38, 10.07], [4.17, 3.81, 10.08], [-2.09, 6.37, 11.55], [-2.09, 8.92, 11.55], [-4.18, 5.1, 12.28], [4.18, 2.55, 12.3], [-2.09, 5.1, 13.75], [-2.09, 7.64, 13.76], [-4.19, 6.37, 14.52], [4.19, 3.82, 14.53], [-2.09, 6.37, 15.96], [-2.07, 8.92, 15.98], [-4.17, 5.1, 16.7], [4.16, 2.55, 16.75], [-2.08, 5.08, 18.16], [-2.12, 7.63, 18.23], [-4.15, 6.36, 18.91], [4.15, 3.82, 18.92], [-6.26, 6.36, 7.23], [2.09, 3.83, 7.23], [0.0, 10.19, 7.83], [-0.0, 2.55, 7.75], [-6.26, 5.1, 9.37], [2.09, 2.55, 9.38], [0.0, 1.28, 10.07], [-0.0, 3.81, 10.08], [2.09, 1.28, 11.55], [2.09, 3.82, 11.55], [0.0, 0.0, 12.28], [0.0, 2.55, 12.3], [-6.26, 5.1, 13.75], [2.09, 2.55, 13.76], [-0.01, 1.26, 14.54], [-0.0, 3.81, 14.52], [2.07, 1.27, 15.98], [2.09, 3.82, 15.96], [-8.35, 5.1, 16.76], [-0.01, 2.56, 16.78], [-6.25, 5.1, 18.2], [2.08, 2.55, 18.25], [0.04, 1.26, 18.97], [0.01, 3.86, 18.92], [2.09, 6.36, 7.23], [-6.26, 3.83, 7.23], [0.0, 5.09, 7.83], [-0.0, 7.64, 7.75], [2.09, 5.1, 9.37], [2.09, 7.64, 9.38], [0.0, 6.38, 10.07], [-0.0, 8.91, 10.08], [2.09, 6.37, 11.55], [2.09, 8.92, 11.55], [0.0, 5.1, 12.28], [0.0, 7.64, 12.3], [2.09, 5.1, 13.75], [2.09, 7.64, 13.76], [0.0, 6.38, 14.52], [0.01, 8.93, 14.54], [2.09, 6.39, 15.98], [2.09, 8.9, 15.99], [-0.0, 5.09, 16.67], [0.01, 7.63, 16.76], [2.08, 5.09, 18.16], [2.07, 7.64, 18.36], [0.0, 6.35, 18.92], [-0.07, 8.9, 18.94], [6.26, 6.36, 7.23], [-2.09, 3.83, 7.23], [4.18, 5.09, 7.83], [-4.18, 2.55, 7.75], [6.26, 5.1, 9.37], [-2.09, 2.55, 9.38], [4.18, 6.38, 10.07], [-4.18, 3.81, 10.08], [-2.09, 1.28, 11.55], [-2.09, 3.82, 11.55], [4.18, 5.1, 12.28], [-4.18, 2.55, 12.3], [6.26, 5.1, 13.75], [-2.09, 2.55, 13.76], [4.18, 6.37, 14.54], [-4.18, 3.82, 14.53], [-2.09, 1.29, 16.0], [-2.09, 3.8, 15.97], [4.17, 5.09, 16.71], [-4.17, 2.55, 16.77], [6.24, 5.1, 18.19], [-2.07, 2.57, 18.37], [4.17, 6.35, 18.93], [-4.19, 3.83, 18.96], [3.38, 2.34, 33.25], [-3.39, 5.97, 31.95], [-1.86, 4.4, 29.53], [3.29, 2.19, 28.25], [-3.46, 5.84, 25.91], [-1.9, 4.37, 24.64], [3.17, 2.06, 22.48], [-3.6, 5.76, 21.13], [-0.2, 3.07, 33.25], [1.38, 1.6, 31.95], [-5.44, 5.13, 29.53], [-0.29, 2.92, 28.25], [1.31, 1.47, 25.91], [-5.47, 5.1, 24.63], [-0.44, 2.74, 22.43], [1.15, 1.32, 21.16], [-7.36, 4.53, 33.25], [2.57, 8.15, 31.95], [4.1, 6.58, 29.53], [0.91, 9.47, 28.25], [2.51, 8.02, 25.91], [4.08, 6.55, 24.64], [0.91, 9.3, 22.36], [2.44, 7.83, 20.8], [-3.78, 3.8, 33.25], [-2.2, 2.33, 31.95], [-0.67, 0.76, 29.53], [-3.87, 3.65, 28.25], [-2.27, 2.2, 25.91], [-0.68, 0.74, 24.61], [-3.93, 3.49, 22.19], [-2.37, 2.03, 20.8], [5.77, 5.25, 33.25], [-1.01, 8.88, 31.95], [0.52, 7.31, 29.53], [5.68, 5.11, 28.25], [-1.07, 8.75, 25.91], [0.49, 7.29, 24.64], [5.67, 5.0, 22.36], [-1.11, 8.6, 21.09], [-1.39, 6.71, 33.25], [0.19, 5.24, 31.95], [1.72, 3.67, 29.53], [-1.48, 6.56, 28.25], [0.12, 5.11, 25.91], [1.68, 3.65, 24.61], [-1.53, 6.44, 22.38], [0.05, 4.93, 21.12], [2.19, 5.98, 33.25], [3.77, 4.51, 31.95], [-3.05, 8.04, 29.53], [2.1, 5.83, 28.25], [3.7, 4.38, 25.91], [-3.08, 8.03, 24.62], [2.07, 5.7, 22.33], [3.65, 4.18, 21.18]], "largest_force_eV_per_A": 0.043}, "notes_on_the_results": {"warnings": ["As has few states at its Fermi level, which its faces, strain or doping can therefore move, and it's calculated without spin–orbit coupling."]}, "run_times": ["structure search with the learned potential PET-MAD and D3 (152 atoms): 170 s on 16 vCPUs (Intel Xeon).", "r²SCAN+rVV10 relaxation of a slab in our DFT code, 5 runs (56 to 152 atoms): 55 to 450 s each on 16 vCPUs (AMD EPYC, Intel Xeon).", "r²SCAN+rVV10 single point of a slab in our DFT code, 2 runs (152 atoms): 434 to 504 s each on 60 vCPUs (Intel Xeon).", "r²SCAN+rVV10 single point of a slab in our DFT code, 3 runs (56 to 96 atoms): 127 to 343 s each on 16 vCPUs (AMD EPYC, Intel Xeon)."]}